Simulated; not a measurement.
{"formula": "AgSe5", "space_group": "Cc", "property": "orbital make-up of the electronic states", "method": {"name": "r²SCAN+rVV10, with Löwdin's projections of the states", "program": "our DFT code", "known_error": "In our tests on 61 crystals, our DFT code and VASP agreed within 0.05 eV on a centre and 1 point on a share nine times in ten, but another choice of orbitals often changes a share by 10 to 60% of itself, and typically moves a centre by 0.1 eV, or by 0.3 for an early metal's d and 0.7 for a metal's p."}, "notes": ["Our DFT code projects the states on free atoms' orbitals, made orthogonal by Löwdin's method, and our own script averages over energy, so counts and shares are approximate.", "A shell's centre is the mean energy of the middle 80% of its filled states, over all its element's atoms, and its marks are the means around their 10% and 90% points. Its count includes its share of the bonds, so a formally empty shell has one too.", "Energies are from the Fermi level, and states are counted down to −12 eV, or −17 for Se 4p. A shell may have gaps between its marks, so its centre is a mean and needn't be a level. Weight in a distant band can pull a mark far out, and the centre too.", "Densities of states are of both spins, and are converged to about 5%, except beside narrow peaks and in dips. Those at the Fermi level are averaged over about 0.1 eV, so beside a steep edge they take in its tail.", "The rest of the states lies in shells that aren't named, such as most elements' outer s, or in no orbital, as between the atoms. Most metals' empty p shells aren't projected on, so their neighbours' counts and shares take in part of that weight.", "These states are calculated without spin–orbit coupling, which would split Se 4p."], "structure": {"cell": {"a": 6.016, "b": 17.18, "c": 6.482, "beta": 95.77}, "sites": [["Ag", "4a", 0, 0.0188, 0], ["Se", "4a", 0.1634, 0.1973, 0.3678], ["Se", "4a", 0.2121, 0.4464, 0.7539], ["Se", "4a", 0.2618, 0.1326, 0.9354], ["Se", "4a", 0.3105, 0.0947, 0.5943], ["Se", "4a", 0.277, 0.3167, 0.8618]], "relaxed_in": "r²SCAN+rVV10", "starting_structure": "a calculated one from the Alexandria database"}, "values": {"filled_shells": {"Ag 4d": {"electrons_per_atom": 9.7, "centre_eV": -4.13, "lower_mark_eV": -5.1, "upper_mark_eV": -2.4}, "Se 4p": {"electrons_per_atom": 4.2, "centre_eV": -3.21, "lower_mark_eV": -7.0, "upper_mark_eV": -0.6}}, "states_at_the_fermi_level_per_eV_per_atom": 0.37, "mean_states_per_eV_per_atom_in_ranges_from_the_fermi_level": {"−1.5 to 0 eV": 0.68, "−0.3 to 0 eV": 0.63, "0 to 0.3 eV": 0.37, "0 to 1.5 eV": 0.16}, "shares_at_the_fermi_level_percent": {"Se 4p": 86, "Ag 4d": 9, "the rest": 4}, "states_at_the_fermi_level_per_eV_per_atom_of_its_element": {"Ag 4d": 0.2, "Se 4p": 0.39}}, "ground_state": {"method": "r²SCAN+rVV10", "program": "our DFT code", "energy_above_hull_meV_per_atom": 138, "magnetic_order": "none"}, "notes_on_the_results": {"notes": ["Within 1.5 eV of the Fermi level the density of states, per eV and atom and averaged over about 0.1 eV, is highest (0.96) at −1.15 eV. It stays above half of that from −2.08 to −0.58 eV, which reaches beyond those 1.5 eV. Unaveraged, it is under 0.002, as in a gap or a very light band, from about +0.52 to +1.27 eV."]}, "run_times": {"this_property": ["Our DFT code, r²SCAN+rVV10 single point with density of states (12 atoms, 294 k-points, 1,440-point k-mesh for the density of states): 2.9 min on 16 vCPUs (AMD EPYC)."]}}